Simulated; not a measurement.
{"step": "N2H4* → 2 NH2*", "covered_by": "(EtCp)*, 3 in the cell, or 1.9 a nm²", "abbreviations": {"EtCp": "ethylcyclopentadienyl, C7H9"}, "face": "Ru(0001)", "about": "Part of a network of reactions for the thermal atomic layer deposition of Ru on itself. The slab was cut from the crystal at rev-vdW-DF2's lattice (a = 2.711, c = 4.276 Å), and is 6.4 Å thick, with its lowest 50% of atoms held. In rev-vdW-DF2's tests of this slab with Cl, CO and an adatom, a finer k-mesh than the energies' moved an energy of adsorption by up to 0.01 eV (0.5%), a wider cell (where the site was the same) by 0.01 eV (0.6%), and more held layers by 0.07 eV (3.3%), where the percentages are of those energies' mean size.", "method": "Plane-wave PAW DFT in our DFT code. rev-vdW-DF2 made the structures and vibrations, from starts that learned potentials proposed, and r²SCAN+rVV10, optB88-vdW and RPBE are single points on those structures. optB88-vdW is close kin to rev-vdW-DF2, so their agreement shows little. RPBE has no dispersion, so it binds large fragments too weakly, to the slab and to each other. A star marks what is adsorbed. Energies are electronic, with no zero-point energy unless they say so. PET-MAD ran with D3 dispersion. The slab is Ru100, with its lowest 50 atoms held, in a cell of 1.59 nm² by 25 Å, with a dipole correction. Its k-mesh is 2×2 shifted for structures and 3×3 shifted for energies, which are extrapolated from a Gaussian smearing of 0.2 eV. Each energy had a search for lower electronic states. rev-vdW-DF2's also tested for a magnet, and the other methods have spin only where it found one. In a bond or a structure the slab's atoms are marked (s) and the layer's (l), and z is from the slab's highest atom under the layer alone. Atoms count as bonded within 1.22 times the sum of their covalent radii plus 0.1 Å, and hollows of different stacking aren't told apart. Wavenumbers are with the slab held still, so by the reduced mass the stretch of a bond to one of its atoms is too low, by up to about half where that atom is much the lighter. The layer is held still too, so the stretch of a heavy atom's bond to one of its light atoms can be several times too low. The layer's copies are spectators, and whatever the equation names is added to them. Every structure has that same count, which stay whole on the slab but are arranged anew, and its energy is taken against the layer alone, as its own search arranged it, which needn't be the lowest way. What is added can squeeze the spectators into the rest of a small cell, which can cost more than on a wide face at this coverage. Only a metal atom that is added, bare or in a complex, may bond to spectators, and not if one of its ligands is their like. Any other bond to one counts as another species, and so as another step. Whether such a layer would form, or last at a process's temperature, isn't tested here. Each reactant and product is at its lowest found, in a cell of its own with the whole layer.", "the_layer_alone_in_rev-vdW-DF2": {"copies_by_their_bonds": {"C to 1 Ru (×4); C to 2 Ru": 2, "C to 1 Ru (×5)": 1}}, "search": "The learned potential PET-MAD began 18 scans and 40 guesses with the bonds half made, tried tops in 64 further arrangements of the spectators, and refined the lowest. DFT tried 3 of its lowest paths, and a lower one may exist. Moves between sites, of the spectators too, are taken to be faster than the step.", "known_errors": ["Against 15 barriers of small molecules on Ru, Rh, Ir and NiAl, derived from measurements (three are those of functionals that match molecular beams, one of them RPBE), the mean absolute error was 0.41 eV (46% of the mean size) in rev-vdW-DF2, 0.50 (55%) in r²SCAN+rVV10, 0.35 (39%) in optB88-vdW and 0.16 (18%) in RPBE. On average rev-vdW-DF2 put the 7 from the gas 0.56 eV (77%) too low, the 5 splittings on the surface 0.29 eV (31%) too low and the 3 recombinations 0.28 eV (22%) too high. In rev-vdW-DF2, 29 differences between them of over 0.2 eV (0.87 on average) were 58% off, and 86% had the right sign. So rev-vdW-DF2 missed our pass mark (0.2 eV and 25%, with differences under 50% off and 85% right in sign). RPBE met it. Trends between faces are barely tested. No measured case had a halogen, a precursor or a large ligand, or was on Mo or a silicide.", "That check is of clean faces. Among spectators only two values were checked, water's binding among O on Ru and CO's barrier to burning among O on Rh (with 0.44 of a layer, against the measured 0.5), and the mean absolute error was 0.18 eV (20% of the mean size) in rev-vdW-DF2, 0.33 (37%) in r²SCAN+rVV10, 0.18 (21%) in optB88-vdW and 0.27 (30%) in RPBE. These are too few for a pass.", "A lower arrangement may exist. A fragment that is no step's reactant has seldom had such a start.", "Of 161 random states and tops on covered faces, a search twice as long from another seed found one lower by over 0.1 eV for 29 (18%), by 1.12 eV at most, and only a higher one for 25. It found one for 1 of the 2 that had none.", "In 14 random cases with no spin in the narrower cells, VASP's r²SCAN+rVV10 gave the saddles' heights over their two ends within 0.008 eV of this program's on average (1.0% of their mean size), and 0.04 eV at worst."], "outcome": "The top is a saddle that was converged on DFT's forces, with a negative curvature along its mode. DFT relaxations from its two sides gave the structures before and after it. Those could stop at 0.05 eV/Å, so either may be a shelf and no true minimum.", "top_above_the_reactants_eV": {"covered": {"rev-vdW-DF2": 0.26, "r²SCAN+rVV10": 0.33, "optB88-vdW": 0.22, "RPBE": 0.3, "range": "0.11 eV, 40% of their mean size (0.11 eV without RPBE)"}, "clean": {"rev-vdW-DF2": 0.31, "r²SCAN+rVV10": 0.4, "optB88-vdW": 0.26, "RPBE": 0.29}}, "top_above_the_free_molecule_eV": {"covered": {"rev-vdW-DF2": -0.85, "r²SCAN+rVV10": -0.94, "optB88-vdW": -0.85, "RPBE": 0.44, "range": "1.38 eV, 179% of their mean size (0.09 eV without RPBE)", "signs": "differ, but only by RPBE's"}, "clean": {"rev-vdW-DF2": -1.43, "r²SCAN+rVV10": -1.51, "optB88-vdW": -1.41, "RPBE": -0.49}}, "top_above_the_products_eV": {"covered": {"rev-vdW-DF2": 2.09, "r²SCAN+rVV10": 2.24, "optB88-vdW": 2.08, "RPBE": 2.23, "range": "0.16 eV, 7% of their mean size (0.16 eV without RPBE)"}, "clean": {"rev-vdW-DF2": 1.96, "r²SCAN+rVV10": 2.16, "optB88-vdW": 1.94, "RPBE": 1.89}}, "reaction_energy_eV": {"covered": {"rev-vdW-DF2": -1.83, "r²SCAN+rVV10": -1.92, "optB88-vdW": -1.86, "RPBE": -1.94, "range": "0.11 eV, 6% of their mean size (0.09 eV without RPBE)", "signs": "agree"}, "clean": {"rev-vdW-DF2": -1.65, "r²SCAN+rVV10": -1.76, "optB88-vdW": -1.67, "RPBE": -1.59}}, "rise_of_the_top_from_the_clean_face_eV": {"rev-vdW-DF2": 0.58, "r²SCAN+rVV10": 0.57, "optB88-vdW": 0.56, "RPBE": 0.93, "range": "0.37 eV, 56% of their mean size (0.02 eV without RPBE)", "signs": "agree"}, "rates": {"about": "By transition-state theory, at kT/h over the highest in free energy of the top and the two sides, with no tunnelling, diffusion or count of equivalent paths. Where two fragments meet, a constant is per site, and is to be multiplied by both coverages. The adsorbate's atoms vibrate harmonically on a rigid slab, with imaginary modes and those under 50 cm⁻¹ raised to that, which understates the entropy of what is loosely bound. They leave out the layer's own vibrations and the entropy of its arrangements.", "°C": [200, 300, 400], "forward": {"rev-vdW-DF2_zero_point_change_to_the_top_eV": -0.09, "rev-vdW-DF2_prefactor_over_the_top_at_300_°C_per_s": "6.4e+12", "log10_rate_constant_per_s": {"rev-vdW-DF2": [10.9, 11.3, 11.6], "r²SCAN+rVV10": [10.2, 10.7, 11.1], "optB88-vdW": [11.3, 11.6, 11.9], "RPBE": [10.5, 11.0, 11.3], "range": [1.1, 0.9, 0.8], "range_without_RPBE": [1.1, 0.9, 0.8]}}, "backward": {"rev-vdW-DF2_zero_point_change_to_the_top_eV": 0.0, "rev-vdW-DF2_prefactor_over_the_top_at_300_°C_per_s": "7.3e+12", "log10_rate_constant_per_s": {"rev-vdW-DF2": [-9.4, -5.5, -2.8], "r²SCAN+rVV10": [-11.1, -6.9, -4.0], "optB88-vdW": [-9.4, -5.5, -2.7], "RPBE": [-11.0, -6.8, -3.9], "range": [1.7, 1.4, 1.3], "range_without_RPBE": [1.7, 1.4, 1.3]}}, "from_the_gas": {"about": "Of an ideal gas that is trapped at every collision, and then either leaves or takes this step, on 15 sites a nm². It assumes a free way to where the path begins, which may be a ready hole in the layer, so the real chance may be orders of magnitude lower.", "collisions_per_site_and_s_at_10_Pa": [14000.0, 13000.0, 12000.0], "log10_chance_per_collision_if_the_way_in_is_free": {"rev-vdW-DF2": [0.0, 0.0, 0.0], "r²SCAN+rVV10": [0.0, 0.0, 0.0], "optB88-vdW": [0.0, 0.0, 0.0], "RPBE": [-9.0, -8.1, -7.5], "range": [9.0, 8.1, 7.5], "range_without_RPBE": [0.0, 0.0, 0.0]}}}, "in_rev-vdW-DF2": {"apart": {"N2H4*": "N to 1 Ru (×2)", "NH2*": "N to 2 Ru"}, "along_the_path": {"before": {"eV_against_the_top_on_the_structures_mesh": -0.25, "parting_N1–N4_Å": 1.48, "bonded": "N to 1 Ru (×2)"}, "top": {"eV_against_the_top_on_the_structures_mesh": 0.0, "parting_N1–N4_Å": 1.81, "bonded": "N to 1 Ru (×2)"}, "after": {"eV_against_the_top_on_the_structures_mesh": -2.02, "parting_N1–N4_Å": 3.79, "bonded": "N to 2 Ru (×2)"}}, "at_the_top": {"bonds_to_the_slab_Å": {"N1–Ru(s)": [2.08], "N4–Ru(s)": [2.06]}, "own_bonds_Å": {"N1–H2": 1.03, "N1–H3": 1.03, "N1–N4": 1.81, "N4–H5": 1.03, "N4–H6": 1.03}, "bader_charge_e": -0.1, "bader_charges_e": {"N1": -0.77, "H2": 0.35, "H3": 0.35, "N4": -0.77, "H5": 0.37, "H6": 0.36}, "work_function_eV": {"the_layer_alone": 3.76, "with_it": 3.39}, "wavenumbers_cm-1": "455i 135 205 220 396 424 529 565 827 889 920 931 1425 1463 3258 3286 3381 3396", "to_the_nearest_spectators_Å": ["H6–H(l) 1.99", "H5–H(l) 2.28", "N1–H(l) 2.47"], "structure_Å": "N1 0.00 0.00 1.98; H2 -0.65 -0.59 2.52; H3 0.85 0.19 2.53; N4 -0.82 1.62 1.95; H5 -0.12 2.21 2.41; H6 -1.62 1.51 2.58; Ru(s) 0.22 -0.42 -0.05; Ru(s) -1.08 1.91 -0.07; H(l) -3.08 0.21 2.22; H(l) 1.19 4.07 2.63; H(l) 1.51 -1.87 2.53"}}, "notes": ["Some of the clean face's values are from a cell of another width.", "In RPBE the reactant lies above the free molecule at this structure, so barriers and rates from that state mean little there."], "doubts": ["The barrier to getting through the layer from the gas has no estimate here, and may be what limits this step."], "run_times": ["a search for a fragment's layers with the learned potential PET-MAD (244 atoms): 4,527 s on 16 vCPUs (AMD EPYC).", "anneals by molecular dynamics, and relaxations with a learned potential, and not DFT (148 atoms): 138 s on one shared H100.", "relaxations with a learned potential, and not DFT (148 atoms): 2 s on one shared H100.", "rev-vdW-DF2 relaxation of a slab in our DFT code, 4 runs (148 atoms): 525 to 856 s each on 16 vCPUs (AMD EPYC).", "rev-vdW-DF2 single point on a slab in our DFT code, with a search for lower electronic states, 4 runs (148 to 154 atoms): 71 to 922 s each on 16 vCPUs (AMD EPYC).", "a search for a fragment's poses with the learned potential PET-MAD (106 atoms): 143 s on 16 vCPUs (AMD EPYC).", "a search for a step's saddles with the learned potential PET-MAD, 2 runs (106 to 154 atoms): 2,220 to 2,530 s each on 16 vCPUs (AMD EPYC).", "a search for a fragment's poses among spectators with the learned potential PET-MAD (154 atoms): 918 s on 16 vCPUs (AMD EPYC).", "rev-vdW-DF2 search for a saddle and its ends in our DFT code, with the learned potential PET-MAD choosing the steps (154 atoms): 4,006 s on 16 vCPUs (Intel Xeon).", "r²SCAN+rVV10 single point on a slab in our DFT code, with a search for lower electronic states, 2 runs (148 to 154 atoms): 371 to 428 s each on 16 vCPUs (AMD EPYC).", "optB88-vdW single point on a slab in our DFT code, with a search for lower electronic states, 2 runs (148 to 154 atoms): 121 to 160 s each on 16 vCPUs (AMD EPYC).", "RPBE single point on a slab in our DFT code, with a search for lower electronic states, 2 runs (148 to 154 atoms): 97 to 374 s each on 16 vCPUs (AMD EPYC, Intel Xeon).", "rev-vdW-DF2 force constants of an adsorbate by finite differences in our DFT code (154 atoms): 1,204 s on 16 vCPUs (AMD EPYC)."]}